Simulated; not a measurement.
{"formula": "Ba2DyWO6", "space_group": "C2/m", "property": "refractive index and optical absorption", "method": {"name": "r²SCAN+U by independent particles, moved to HSE06's gap, without excitons, local fields, phonons or spin–orbit coupling", "program": "our DFT code", "known_error": "We have no test on magnets or with 4f electrons held in the core, and in our tests on 54 other crystals with direct gaps over 1.2 eV, it missed the refractive index measured below the gap by 3% on average."}, "notes": ["In a magnet one shift for all transitions is crude, and those within an ion's own shell, which colour many such crystals, are missing. If p, d or f levels of W form a band edge, spin–orbit coupling mixes them, which can brighten a weak or forbidden transition, though not one that parity forbids, and can shrink the spread between polarisations. The 4f electrons of Dy are held in the core, so every transition from or to them is missing, and the real crystal can absorb light below these onsets.", "Spin–orbit coupling, which is left out, may change the gap and this spectrum.", "Spin–orbit coupling, which is left out, may lower the onsets.", "The onsets share the error of HSE06's gap. In our one test on a magnet of a 4d or 5d metal HSE06's gap was about 2 eV wider than the measured one, and in 44 magnetic insulators of 3d metals it missed by 0.7 eV on average.", "The remaining notes are on the crystal's structure and ground state.", "Dy is calculated as trivalent, with its 4f electrons held in the core, so their moment and levels are left out. Its PAW file is pslibrary's, regenerated with an added f projector that was set by agreement with VASP.", "VASP's runs for spin–orbit coupling didn't start from the ground state's filling of the orbitals, and with a U they may have ended in others.", "The gap in r²SCAN+U may be too narrow, but a U on Mo or W can also open a gap in a crystal that is really a metal.", "The ground state's values with spin–orbit coupling are our DFT code's without it, plus the changes that VASP finds in r²SCAN+U, since our DFT code can't add it with our PAW files that hold 4f electrons in the core.", "The magnetic orders were compared without spin–orbit coupling, which is strong on W, and can change which is lowest.", "r²SCAN+U can choose the wrong magnetic order, or give one to a crystal that really has none.", "A U can give moments to a compound with one d electron that really has none, as it does the metal SrVO₃, and VO₂, whose ions really pair."], "caution": "Some of these results are doubtful; see the notes after them.", "structure": {"cell": {"a": 8.302, "b": 8.503, "c": 5.92, "beta": 134.34}, "sites": [["Ba", "4g", 0, 0.2513, 0], ["Dy", "2c", 0, 0, 0.5], ["W", "2d", 0, 0.5, 0.5], ["O", "4h", 0, 0.2624, 0.5], ["O", "4i", 0.2486, 0, 0.4573], ["O", "4i", 0.2837, 0, 0.025]], "relaxed_in": "r²SCAN+U (U = 3 eV on W)", "starting_structure": "a calculated one from the Alexandria database"}, "values": {"refractive_index_at_long_wavelengths": 2.18, "electronic_permittivity": 4.77, "refractive_index_at_589_nm": 2.29, "refractive_index_at_589_nm_by_polarisation": {"at 9° from a": 2.24, "along b": 2.32, "nearly perpendicular to the ab plane": 2.32}, "birefringence_at_long_wavelengths": 0.012, "birefringence_at_589_nm": 0.081, "abbe_number": null, "onset_of_direct_absorption_at_1_per_μm_eV": 2.6, "onset_above_band_gap_eV": 1.72, "onset_of_direct_absorption_at_10_per_μm_eV": 2.67, "direct_absorption_at_589_nm_per_μm": 0.23, "efficiency_of_an_ideal_solar_cell_0.5_μm_thick_by_direct_absorption_percent": 7.2}, "ground_state": {"method": "r²SCAN+U", "program": "our DFT code", "energy_above_hull_meV_per_atom": 0, "magnetic_order_without_4f_moments": "antiferromagnetic"}, "repeats": [{"of": "an absorption spectrum", "report": ["Where the record gives no value, any figure that this repeat has for it isn't a value either.", "Optical spectrum by independent particles, in VASP with r²SCAN+U, on the structure that r²SCAN+U relaxed in our DFT code, without excitons, local fields, phonons or spin–orbit coupling. It takes from our DFT code what the highest bands add to ε₁. VASP's own direct gap at our DFT code's k-point is 0.95 eV, against 1.07 in our DFT code. VASP's spectrum is moved to the first run's gaps in HSE06, which weren't repeated here.", "It gives: Kane energy of the transition across the least direct gap, 0.00 eV; refractive index at 589 nm, 2.29; electronic permittivity by independent particles, 4.75; long-wave birefringence by independent particles, 0.021; limiting solar efficiency of a film 500 nm thick, 8.1%.", "What follows moves so much on a coarser k-mesh that VASP's result doesn't count as converged, and so it is set aside: photon energy at which absorption reaches 1 per μm, 2.52 eV (2.41 eV on the coarser); height of the onset of absorption above the band gap, 1.64 eV (1.53 eV on the coarser); absorption coefficient at 589 nm, 0.30 per μm (0.26 per μm on the coarser); birefringence at 589 nm, 0.115 (0.135 on the coarser).", "A run of VASP's spectrum on a denser k-mesh didn't finish.", "The f projector that our DFT code uses for Dy was set by agreement with VASP, so the two codes aren't wholly independent here."]}], "notes_on_the_results": {"notes": ["Every transition is moved down by 0.13 eV, which makes the least direct gap 0.94 eV, as in HSE06. The band gap in HSE06 is 0.88 eV, and without phonons nothing is absorbed between the two.", "The transition across r²SCAN+U's least direct gap is forbidden or nearly so: its Kane energy 2|p|²/m is under 0.01 eV. No transition at that point up to 3.0 eV higher has a mean Kane energy of 1 eV.", "Direct absorption that is under 1 per μm, but can still matter in a thick piece, begins at the least direct gap of 0.94 eV.", "Some polarisation reaches 1 per μm at 2.53 eV, but from 3.06 to 3.44 eV none does, and only at 3.69 eV do they all. The first polarisation lies nearly perpendicular to the ab plane and the last at 29° from c, 21° apart. In between, the strongest absorption falls back to 0.42 per μm, at 3.14 eV.", "Up to 8 eV, the mean ε₂, smoothed by 0.1 eV, has peaks of 2.0 at 2.7 eV, 3.9 at 5.0 eV and 4.3 at 5.5 eV.", "Light of 589 nm lies above the direct gap, so the index there is the real part of a complex one, which we haven't tested and which can change fast with the wavelength. The mean index rises by 0.2384 from 656 to 486 nm, for an Abbe number of 5.4, which doesn't count, since the crystal absorbs at or near those wavelengths.", "Sunlight (AM1.5G) offers 52.1 mA/cm² above the band gap of 0.88 eV, of which a film 500 nm thick on a mirror, with no reflection at its front, absorbs 13.9 by direct transitions. With only the radiative loss of a perfect absorber with that gap, a film's efficiency would be 7.2%.", "A weaker band lies below the main absorption, and the onset at 1 per μm may be either's.", "HSE06 can hold up moments and open a false gap in a compound of a 4d or 5d metal that is really a metal, as many ruthenates and molybdates are.", "The remaining notes are on the crystal's structure and ground state.", "The lowest calculated mixture of competing phases rests on the fitted energy of W, with which that metal's compounds are usually off by 0.1 eV for each of its atoms, and seldom by over 0.3. Alloys and other metal-rich compounds of W are left out in r²SCAN+U, and one of them might lower the mixture."]}, "run_times": {"this_property": ["Our DFT code, HSE06 single point with band energies, 2 runs (20 atoms, 30 k-points, bands at 5 k-points, spin-polarised): 7.7 to 10 min each on 16 vCPUs (Intel Xeon).", "Our DFT code, PBEsol+U single point, 2 runs (20 atoms, 8 k-points, spin-polarised): 17 to 26 s each on 4 vCPUs (Intel Xeon).", "Our DFT code, PBEsol+U search for the lowest filling of the orbitals (20 atoms, 8 k-points, spin-polarised, light settings): 2.5 min on 4 vCPUs (Intel Xeon).", "Our DFT code, r²SCAN+U single point with independent-particle optics (20 atoms, 180 k-points, 90-point k-mesh for the optics, 184 bands, k·p interpolation between the k-points, spin-polarised): 2.9 min on 16 vCPUs (Intel Xeon).", "Our DFT code, r²SCAN+U single point with independent-particle optics (20 atoms, 180 k-points, 1 k-point for the optics, 67 empty bands, spin-polarised): 2.2 min on 16 vCPUs (Intel Xeon).", "Together these used 6.4 vCPU-hours."]}}